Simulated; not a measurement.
{"formula": "WFe2Pt3", "space_group": "P4/mmm", "property": "magnetic moments under pressure", "method": {"name": "r²SCAN, from cells of slightly less and more volume with the shape and atoms relaxed, at 0 K", "program": "dft", "known_error": "In our tests of r²SCAN on three strongly magnetic metals, the net moment's fall with pressure was within 12% of the measured one in two of them, but three times too small in YFe₂, and in 29 crystals whose d ln m/d ln V was 1 or more, another meta-GGA found no magnetic order in half, and typically differed by a factor of two in the rest."}, "notes": ["The values leave out spin–orbit coupling.", "The remaining notes are on the crystal's structure and ground state.", "r²SCAN puts the magnetic metals Cr, Fe and Co too low in energy beside many of their compounds, so one that has been made can seem unstable, most of all where that element is among its competing phases.", "r²SCAN can give a metal moments that are too large, or that the real one lacks, and can choose the wrong order."], "values": {"log_moment_slope_with_log_volume": 0.42, "hydrostatic_bulk_modulus_GPa": 240}, "structure": {"cell": {"a": 2.734, "c": 11.526}, "sites": [["W", "1a", 0, 0, 0], ["Fe", "2g", 0, 0, 0.3392], ["Pt", "1d", 0.5, 0.5, 0.5], ["Pt", "2h", 0.5, 0.5, 0.1733]], "relaxed_in": "r²SCAN", "starting_structure": "a calculated one from the Alexandria database"}, "ground_state": {"method": "r²SCAN", "program": "dft", "energy_above_hull_meV_per_atom": 17, "magnetic_order": "antiferromagnetic"}, "notes_on_the_results": {"notes": ["With 2% less and more volume (steps of 0.02 in ln V), and the shape and atoms relaxed, in the same magnetic order, the pressure changes by +5.05 and −4.55 GPa, which is a bulk modulus of 240 GPa. Each 1% of volume changes a by 0.31% and c by 0.37%.", "The integral of the spin density's size, which is 1.26 μB per atom, changes by −0.87% when squeezed and by +0.81% when stretched, so d ln m/d ln V is 0.42."]}, "run_times": {"this_property": ["r²SCAN relaxation in a fixed cell, 7 runs (12 atoms, 676 k-points, spin-polarised): from 22 s (1 step) to 40 s (4 steps) on 16 vCPUs, summing to 3.5 min."]}}